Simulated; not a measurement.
{"material": "amorphous Hf₅₇Al₄₃ oxynitride with 18% N", "nominal_atomic_percent": {"Al": 16.3, "Hf": 21.61, "N": 11.18, "O": 50.91}, "how_its_cells_were_made": "The learned potential PET-MAD-S 1.6 cooled 6 melts of about 100 atoms (starting temperature 4300 to 4500 K) at 94 to 99 K/ps, with its pressure corrected to DFT's, to 45% of their starting temperature, and then to 300 K in a few ps. VASP, in r²SCAN+rVV10 without spin, then relaxed each glass's atoms and volume at 0 K. Springs kept the hot anions from pairing. So fast a quench leaves more disorder than a real glass has, and the composition may really crystallise or unmix.", "cell": "Number 3 of 6. One cell's values scatter about the glass's.", "atoms_in_the_cell": {"Al": 17, "Hf": 21, "N": 11, "O": 51}, "structure": {"method": "A learned potential's quench, last relaxed in r²SCAN+rVV10 by our DFT code.", "cubic_cell_side_angstrom": 10.573, "positions_angstrom": {"Al": [[1.0, 9.38, 5.58], [3.32, 3.51, 0.75], [8.55, 9.75, 0.05], [1.03, 2.28, 7.73], [8.22, 1.92, 1.5], [0.06, 0.31, 1.8], [8.16, 9.86, 4.92], [4.55, 7.68, 5.56], [4.98, 4.86, 5.36], [3.62, 6.72, 8.37], [5.45, 9.32, 3.13], [3.06, 8.3, 0.29], [1.42, 4.69, 9.77], [1.71, 10.54, 9.69], [7.15, 6.95, 4.99], [6.36, 9.22, 7.51], [2.02, 8.44, 3.1]], "Hf": [[8.81, 5.66, 0.03], [3.83, 0.22, 7.05], [4.73, 6.23, 2.5], [9.2, 2.6, 9.42], [6.12, 1.6, 4.18], [9.48, 2.03, 4.71], [6.27, 7.64, 10.38], [6.21, 3.72, 0.09], [8.14, 4.5, 3.17], [9.54, 10.17, 7.57], [0.32, 7.3, 8.61], [6.85, 5.62, 7.83], [5.19, 0.66, 10.21], [9.57, 4.6, 6.79], [3.25, 2.62, 5.08], [3.03, 0.52, 2.24], [0.91, 5.73, 2.04], [2.02, 6.0, 5.51], [6.79, 2.1, 7.32], [4.08, 3.6, 7.94], [9.14, 7.8, 2.46]], "N": [[5.5, 2.59, 9.06], [7.76, 1.31, 5.5], [6.82, 5.65, 10.04], [8.42, 3.61, 0.57], [4.74, 4.6, 1.29], [0.27, 3.61, 8.76], [9.16, 4.03, 4.77], [3.27, 4.42, 6.08], [8.08, 3.73, 8.06], [9.39, 5.75, 2.16], [4.91, 1.59, 5.96]], "O": [[1.62, 8.74, 9.88], [8.23, 7.63, 0.6], [3.24, 7.26, 6.74], [0.45, 8.75, 7.17], [9.43, 9.07, 9.21], [2.43, 2.04, 3.4], [3.32, 0.29, 9.0], [2.31, 10.49, 5.85], [3.88, 9.81, 0.72], [8.14, 6.03, 6.23], [9.43, 9.59, 1.61], [4.94, 0.55, 2.98], [7.07, 10.24, 3.57], [9.17, 6.22, 8.61], [6.57, 1.71, 0.76], [1.43, 5.17, 3.82], [7.85, 9.34, 6.62], [1.71, 4.21, 0.99], [6.76, 9.7, 10.46], [4.93, 3.47, 4.17], [6.65, 5.74, 3.65], [4.89, 9.13, 6.55], [4.24, 7.63, 9.76], [3.64, 9.12, 3.33], [5.74, 6.39, 6.09], [0.56, 0.72, 8.48], [0.05, 2.53, 6.29], [1.29, 10.09, 2.89], [7.44, 2.63, 3.0], [4.77, 5.44, 8.34], [9.09, 0.94, 0.24], [2.83, 7.14, 1.72], [5.85, 8.13, 4.41], [5.63, 7.87, 1.79], [8.4, 1.1, 8.27], [6.56, 7.72, 8.36], [1.57, 7.95, 4.74], [0.48, 5.99, 6.79], [2.96, 3.74, 9.56], [5.97, 3.97, 6.65], [3.95, 6.29, 4.35], [8.46, 8.06, 4.32], [1.36, 0.69, 0.67], [2.68, 2.17, 7.19], [5.86, 0.19, 8.2], [0.3, 6.06, 10.5], [9.98, 10.29, 5.32], [0.52, 7.7, 2.41], [9.7, 1.55, 2.69], [2.05, 6.15, 8.87], [3.84, 1.85, 0.82]]}}, "density": {"method": "The volume that VASP's r²SCAN+rVV10 gave after the learned potential's quench.", "known_error": "It was 4% from the measured density (root mean square) in 45 oxide glasses and dense films.", "g_per_cm3": 7.27}, "thermal_conductivity": {"method": "Calculated by the harmonic theory of Allen and Feldman, in r²SCAN+rVV10 without spin, by our plane-wave PAW DFT code. That relaxed the cell's atoms again at its volume, to 0.003 eV/Å, and found its force constants by perturbation theory, at 500 eV and Γ. They were interpolated to 4×4×4 wavevectors, with the long-ranged forces of the Born charges. A mode's diffusivity sums its couplings to the others by the heat flux, and we gave that sum's delta function a Gaussian's standard deviation of 1.3 meV, which is four spacings of the lower half of the modes. The modes have Bose–Einstein statistics, and the structure is frozen at every temperature. Anharmonicity, the long free paths of sound waves, any electrons' heat and a film's interfaces are left out.", "known_error": "It usually reads low, and it failed its check on films. For about 55 bulk oxide glasses at room temperature, it gave a median 0.8 of the measured value, and 0.65 to 1.1 for eight in ten. About a quarter of those were measured as diffusivities, which we multiplied by our own heat capacities. For 19 oxide and nitride films the median was 0.8 too, but that range was 0.5 to 1.6, and it predicted the changes between one laboratory's films no better than assuming none. In–Zn and In–Ga–Zn oxides read 0.45 to 0.75, and no oxide of Hf or Zr could be checked. Other temperatures are nearly unchecked, and the cold values can be much lower still, as Si₃N₄'s was at 100 K.", "at_300_k_w_per_m_k": 0.776, "along_x_y_and_z_at_300_k_w_per_m_k": [0.773, 0.765, 0.789], "by_temperature_w_per_m_k": {"100 K": 0.342, "150 K": 0.49, "200 K": 0.611, "250 K": 0.705, "300 K": 0.776, "400 K": 0.869, "500 K": 0.924, "600 K": 0.958}}, "dielectric_response": {"method": "Perturbation theory in r²SCAN+rVV10 by our DFT code, on a shifted 2×2×2 mesh, with the ions' part from the harmonic modes at Γ. One soft mode can dominate that part in a cell.", "known_error": "These weren't themselves checked against measurements. In 356 oxide cells both constants were a median 2% above those of a method in VASP, whose static constant erred by about 25% against measured oxides. That one was 1.6 to 1.8 times too high for five of nine films with much La or Zr, and only 0.4 to 0.6 of the four highest measured constants, those of Nb₂O₅, SrTa₂O₆, LaLuO₃ and a bismuth borate.", "electronic_dielectric_constant": 4.18, "static_dielectric_constant": 15.2, "mean_born_charges_e": {"Al": 3.03, "Hf": 4.57, "N": -2.85, "O": -2.28}}, "run_times": ["r²SCAN+rVV10 relaxation, perturbation theory with a field and Allen–Feldman sums in our DFT code (100 atoms): 620 s on 16 vCPUs (AMD EPYC)."]}